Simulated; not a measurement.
{"formula": "CsCdRuCl6", "space_group": "C2", "property": "band gap", "method": {"name": "HSE06, without phonons or spin–orbit coupling", "program": "dft", "known_error": "In our one test on a magnet of a 4d or 5d metal HSE06's gap was about 2 eV wider than the measured one, and in 44 magnetic insulators of 3d metals it missed by 0.7 eV on average."}, "notes": ["The least direct gap is taken within one spin.", "HSE06's band edges were sought on its k-mesh, at points where the ground state's bands lie at or near their edges, and where its own levels pointed to a narrower gap. So a place that symmetry doesn't fix is usually taken from those bands, and is only rough.", "An atomic sphere holds only a third to three quarters of a 4d or 5d ion's spin.", "Coordinates of k are in the reciprocal axes of the conventional cell.", "The remaining notes are on the crystal's structure and ground state.", "r²SCAN+rVV10 can choose the wrong magnetic order, or give one to a crystal that really has none."], "caution": "The crystal's structure or ground state is in some doubt; see the notes after the results.", "structure": {"cell": {"a": 16.599, "b": 11.147, "c": 6.551, "beta": 112.66}, "sites": [["Cs", "2a", 0, 0, 0], ["Cs", "2b", 0, 0.4758, 0.5], ["Cd", "4c", 0.2482, 0.8196, 0.7259], ["Ru", "4c", 0.2476, 0.1554, 0.767], ["Cl", "4c", 0.1528, 0.2876, 0.8524], ["Cl", "4c", 0.1555, 0.1679, 0.3881], ["Cl", "4c", 0.1596, 0.5108, 0.2933], ["Cl", "4c", 0.16, 0.6609, 0.8509], ["Cl", "4c", 0.1611, 0.9953, 0.8062], ["Cl", "4c", 0.1664, 0.8098, 0.2968]], "relaxed_in": "r²SCAN+rVV10", "starting_structure": "a calculated one from the Alexandria database"}, "values": {"band_gap_eV": 2.08, "gap_type": "indirect, but nearly direct", "valence_top_at": "zone-boundary point k = (0, 0, 0.5)", "conduction_bottom_at": "zone-boundary point k = (1, 0, −0.5)", "least_direct_gap_eV": 2.09, "least_direct_gap_at": "near k = (0.58, 0, −0.49)", "sizes_of_the_largest_moments_within_atomic_spheres_μB": {"Ru": 0.76}}, "ground_state": {"method": "r²SCAN+rVV10", "program": "dft", "energy_above_hull_meV_per_atom": 56, "band_gap_eV": 0.59, "magnetic_order": "ferromagnetic", "kind_of_order_is_decided_in_this_method": false}, "notes_on_the_results": {"notes": ["Both edges belong to the minority spin.", "The remaining notes are on the crystal's structure and ground state.", "The crystal's relaxation began in space group P312 with 9 atoms in the primitive cell, and didn't keep that symmetry.", "The ground state leaves out spin–orbit coupling, which is strong on Ru, and can change or remove the moments, and with them the order and any gap."]}, "run_times": {"this_property": ["HSE06 single point with band energies (18 atoms, 12 k-points, bands at 4 k-points, spin-polarised): 3.7 min on 16 vCPUs (Intel Xeon)."]}}